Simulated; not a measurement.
{"formula": "Sm6WO12", "space_group": "R-3", "property": "band gap", "method": {"name": "HSE06, without phonons or spin–orbit coupling, but for the values that name the coupling", "program": "our DFT code"}, "notes": ["HSE06's band edges were sought on its k-mesh, at points where the ground state's bands lie at or near their edges, and where its own levels pointed to a narrower gap. So a place that symmetry doesn't fix is usually taken from those bands, and is only rough.", "Real 4f levels can lie within the gap, and absorb light below it.", "Coordinates of k are in the reciprocal axes of the conventional cell.", "The remaining notes are on the crystal's structure and ground state.", "Sm is calculated as trivalent, with its 4f electrons held in the core, so their moment and levels are left out. Its PAW file is pslibrary's, regenerated with an added f projector that was set by agreement with VASP.", "Sm's empty 4f level may really lie below the conduction band, and narrow the gap.", "The ground state's values with spin–orbit coupling are our DFT code's without it, plus the changes that VASP finds in r²SCAN, since our DFT code can't add it with our PAW files that hold 4f electrons in the core."], "caution": "The crystal's structure or ground state is in some doubt; see the notes after the results.", "structure": {"cell": {"a": 9.99, "c": 9.569}, "sites": [["Sm", "18f", 0.0449, 0.2565, 0.6445], ["W", "3a", 0, 0, 0], ["O", "18f", 0.0354, 0.2249, 0.4021], ["O", "18f", 0.0393, 0.1798, 0.8904]], "relaxed_in": "r²SCAN", "starting_structure": "a calculated one from the Alexandria database"}, "values": {"band_gap_eV": 4.4, "gap_type": "indirect", "valence_top_at": "near k = (0.48, −0.43, 0.17)", "conduction_bottom_at": "near k = (0.03, 0.92, 0.04)", "least_direct_gap_eV": 4.46, "least_direct_gap_at": "near k = (0.53, 0.28, 0.04)", "band_gap_with_spin_orbit_eV": 4.28, "least_direct_gap_with_spin_orbit_eV": 4.33}, "ground_state": {"method": "r²SCAN", "program": "our DFT code", "energy_above_hull_meV_per_atom": 0, "band_gap_eV": 3.36, "band_gap_with_spin_orbit_eV": 3.24, "magnetic_order_without_4f_moments": "none"}, "notes_on_the_results": {"notes": ["The gap with spin–orbit coupling is HSE06's, less the 0.12 eV that the coupling takes from the gap in VASP's r²SCAN on this structure. That is only an estimate, and may be too wide, since VASP's band edges weren't searched for. The least direct gap with it is estimated in the same way. The coupling can't be added in our DFT code, since our PAW files with 4f electrons in the core are only scalar-relativistic.", "The remaining notes are on the crystal's structure and ground state.", "The ground state's band edges weren't searched for again with spin–orbit coupling, so its gap with that may be too wide."], "on_the_method": {"known_error": "In our tests on 35 oxides of early transition metals to which it gave over 4 eV, HSE06's gap was always wider than the measured one, mostly an edge of absorption, by 1.0 eV on average."}}, "run_times": {"this_property": ["Our DFT code, HSE06 single point with band energies (19 atoms, 3×3×3 k-mesh, bands at 6 k-points): 3.3 min on 16 vCPUs (Intel Xeon)."]}}